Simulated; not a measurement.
{"formula": "Ba2CdUO6", "space_group": "C2/m", "property": "spin–orbit splittings at the band edges", "method": {"name": "r²SCAN with spin–orbit coupling", "program": "dft", "known_error": "In our tests on 11 semiconductors with no atom heavier than tellurium, r²SCAN's split-off energies were typically 5% under the measured ones (in Carrier and Wei, arXiv:cond-mat/0403409), while its gaps are usually too narrow, and its spin splittings have had only one test against measurement (Sakano et al., arXiv:1205.3005)."}, "notes": ["The bands, and so the gap, were made self-consistent with spin–orbit coupling, with no atom moved.", "The crystal has an inversion, which with time reversal keeps every level twofold, so no band's spins are split.", "Coordinates of k are in the reciprocal axes of the conventional cell.", "The remaining notes are on the crystal's structure and ground state.", "Where empty 5f levels set the gap, that in r²SCAN can be far narrower than a hybrid functional's, and we haven't tested it against measurement.", "With spin–orbit coupling a gap in r²SCAN is usually too narrow, so it needn't be nearer the real one than the gap without."], "structure": {"cell": {"a": 10.574, "b": 6.078, "c": 6.162, "beta": 125.62}, "sites": [["Ba", "4i", 0.251, 0, 0.7455], ["Cd", "2a", 0, 0, 0], ["U", "2d", 0, 0.5, 0.5], ["O", "4i", 0.2635, 0, 0.1942], ["O", "8j", 0.0376, 0.2609, 0.3011]], "relaxed_in": "r²SCAN", "starting_structure": "a calculated one from the Alexandria database"}, "values": {"r²SCAN_gap_without_the_coupling_eV": 2.03, "r²SCAN_gap_with_the_coupling_eV": 1.75, "valence_top_at": "zone-boundary point k = (0.5, 0.5, 0)", "conduction_bottom_at": "zone-boundary point k = (0.5, 0.5, −0.5)", "valence_spin_splitting_meV": 0, "valence_spin_splitting_coefficient_α_eV_Å": 0, "conduction_spin_splitting_meV": 0, "conduction_spin_splitting_coefficient_α_eV_Å": 0}, "ground_state": {"method": "r²SCAN", "program": "dft", "energy_above_hull_meV_per_atom": 0, "magnetic_order": "none"}, "notes_on_the_results": {"notes": ["Without the coupling, neither edge is a threefold level that lies clear of the other bands, so no split-off energy is given."]}, "run_times": {"this_property": ["r²SCAN+SOC single point with band energies (10 atoms, 4×4×4 k-mesh, with a search for the band edges over many further k-points): 10 s on 16 vCPUs (Intel Xeon)."]}}